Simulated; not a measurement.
{"formula": "La3CuGeSe7", "space_group": "P6_3", "property": "a calculation that gave no result", "of": "the paramagnet's gap, local moments and mass enhancement, from its d electrons' repulsion", "method": {"name": "DFT+DMFT, starting from the crystal as relaxed in r²SCAN+rVV10", "program": "Quantum ESPRESSO 7.5", "settings": {"double_counting": "fixed", "bands": "pbesol", "kelvin": 600, "anion_u": true}, "in_general": "Dynamical mean-field theory solves open d shells' density–density repulsion by quantum Monte Carlo, without magnetic order, spin–orbit coupling or correlations between atoms. It starts from DFT, with a fixed U lowering anions' p levels. U is from linear response (±0.5 eV), and J 70% of the atom's. Gaps are mostly within 1 eV of measurement (Fe₂O₃'s is nearly doubled), γ within about threefold. Some Mott insulators stay metallic. This calculation starts from PBEsol's bands. In our tests its gaps on r²SCAN's and PBEsol's bands differed by up to about 0.8 eV, either way. On r²SCAN's its γ was lower in 9 of 10 metals, typically by 15%, and so further below measurement in 8. On r²SCAN's bands over a third of the high-spin oxides of Mn, Fe and Co didn't settle, and so got no values. On PBEsol's, the fluoride MnF₂'s gap is 2 to 4 eV too narrow. Quantum ESPRESSO gives the bands and U. TRIQS gives the orbitals and lattice sums, and w2dynamics the Monte Carlo, which TRIQS repeats. Our own scripts run the loop, fit the self-energy, and derive gaps, masses and γ."}, "notes": ["Its times may leave out other runs that it had begun."], "structure": {"cell": {"a": 10.718, "c": 6.154}, "sites": [["La", "6c", 0.1306, 0.3562, 0], ["Cu", "2a", 0, 0, 0.0274], ["Ge", "2b", "1/3", "2/3", 0.4147], ["Se", "2b", "1/3", "2/3", 0.7924], ["Se", "6c", 0.0926, 0.2524, 0.5165], ["Se", "6c", 0.1006, 0.5797, 0.2644]], "relaxed_in": "r²SCAN+rVV10", "starting_structure": "a measured one from the Crystallography Open Database"}, "notes_on_the_results": {"notes": ["In PBEsol without spin, the d shell of Cu has under 0.25 states in the nearest 1.5 eV of the filled bands or of the empty ones. That is this method's cut-off, so it finds no open shell to correlate."]}, "run_times": {"this_calculation": ["Quantum ESPRESSO, PBEsol ground state with its orbital projections (24 atoms): 94 s on 16 vCPUs (AMD EPYC)."]}}